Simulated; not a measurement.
{"formula": "Cm3AsS2", "space_group": "Immm", "property": "band gap", "method": {"name": "HSE06, without phonons or spin–orbit coupling", "program": "dft", "known_error": "In our tests HSE06 left no gap in two magnets that are measured to have one of about 1 eV or more."}, "notes": ["The calculation keeps the crystal's symmetry, so it could miss a gap that needs orbitals or charges to order, or atoms to pair.", "The remaining notes are on the crystal's structure and ground state.", "Nearly all the compounds of Cm from which the hull is built are copies of like elements' compounds, so a missing competing phase is likelier than usual.", "r²SCAN can choose the wrong magnetic order in a metal."], "caution": "The crystal's structure or ground state is in some doubt; see the notes after the results.", "values": {"band_gap_eV": 0.0}, "structure": {"cell": {"a": 4.079, "b": 5.744, "c": 12.118}, "sites": [["Cm", "2a", 0, 0, 0], ["Cm", "4i", 0, 0, 0.3312], ["As", "2d", 0.5, 0, 0.5], ["S", "4j", 0.5, 0, 0.1658]], "relaxed_in": "r²SCAN", "starting_structure": "a guess, made by putting other elements into another crystal's structure, with its cell estimated from like compounds, by learned potentials and a fit to DFT's volumes"}, "ground_state": {"method": "r²SCAN", "program": "dft", "energy_above_hull_meV_per_atom": 0, "band_gap_eV": 0.0, "band_gap_with_spin_orbit_eV": 0.0, "magnetic_order": "antiferromagnetic"}, "notes_on_the_results": {"notes": ["The remaining notes are on the crystal's structure and ground state.", "In its magnetic order, a distortion strains the crystal by up to 0.3%, which is averaged out in the structure that is given."]}, "run_times": {"this_property": ["HSE06 single point with band energies (12 atoms, 63 k-points, bands at 14 k-points, spin-polarised): 14 min on 16 vCPUs (Intel Xeon).", "HSE06 single point with band energies (12 atoms, 63 k-points, bands at 14 k-points, spin-polarised): 9.8 min on 32 vCPUs (Intel Xeon).", "PBEsol+U single point, 3 runs (12 atoms, 8 k-points, spin-polarised): 8 to 13 s each on 4 vCPUs (Intel Xeon), summing to 32 s.", "PBEsol+U search for the lowest filling of the orbitals (12 atoms, 8 k-points, spin-polarised, light settings): 12 s on 4 vCPUs (Intel Xeon).", "Together these used 9.1 vCPU-hours."]}}